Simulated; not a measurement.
{"formula": "PbVO3", "space_group": "P4mm", "property": "effective masses", "method": {"name": "r²SCAN+U without spin–orbit coupling or phonons, as the bare bands' conductivity masses, averaged over each edge's carriers at 300 K", "program": "The DFT code and BoltzTraP2 26.3.1"}, "notes": ["A carrier's mass is the harmonic mean over directions.", "The distance to the next band is the least at one k-point, among the states within 0.1 eV of the edge.", "Spin–orbit coupling on its heavy atoms can change the masses markedly.", "The moments are held in their order, which a real crystal may have lost at 300 K. Another order, even of nearly the same energy, can halve or double a heavy mass.", "Values are capped at 50 mₑ. A heavier mass is only rough, and the interpolation's noise can make it far too light.", "These masses can depend strongly on the U, and with the same U two codes differed by a quarter in one of our tests. Real carriers in such a crystal may hop as small polarons, which are left out.", "The remaining notes are on the crystal's structure and ground state.", "The measured crystal that matches it was made under high pressure, and may be only metastable at normal pressure.", "r²SCAN+U can choose the wrong magnetic order, or give one to a crystal that really has none.", "A U can give moments to a compound with one d electron that really has none, as it does the metal SrVO₃, and VO₂, whose ions really pair."], "caution": "Some of these results are doubtful; see the notes after them.", "structure": {"cell": {"a": 3.79, "c": 4.771}, "sites": [["Pb", "1a", 0, 0, 0], ["V", "1b", 0.5, 0.5, 0.4317], ["O", "1b", 0.5, 0.5, 0.7766], ["O", "2c", 0.5, 0, 0.3068]], "relaxed_in": "r²SCAN+U (U = 1 eV on V)", "starting_structure": "a measured one from the Crystallography Open Database"}, "values": {"electron_mass_mₑ": 5.8, "electron_masses_by_direction_mₑ": {"in the ab plane": 4.8, "along c": 11}, "electron_density_of_states_mass_mₑ": 13, "effective_density_of_conduction_states_at_300_K_per_cm3": 1.1e+21, "distance_to_the_next_conduction_band_of_its_spin_eV": 0.0, "hole_mass_mₑ": 6.9, "hole_masses_by_direction_mₑ": {"in the ab plane": 4.6, "along c": "over 50"}, "hole_density_of_states_mass_mₑ": 15, "effective_density_of_valence_states_at_300_K_per_cm3": 1.4e+21, "distance_to_the_next_valence_band_of_its_spin_eV": 0.76}, "ground_state": {"method": "r²SCAN+U", "program": "dft", "energy_above_hull_meV_per_atom": 15, "magnetic_order": "antiferromagnetic"}, "notes_on_the_results": {"notes": ["Two bands of one spin meet at the conduction bottom.", "Holes: 4.60 mₑ in the ab plane and 650 along c, with a harmonic mean of 6.88. Their density-of-states mass, with all bands and valleys, is 14.6 mₑ. At the edge's own wavevector, the next band of its spin lies 1.12 eV lower. Among the states within 0.1 eV of the edge, that vertical distance falls to about 0.76 eV.", "The gap of these bands, 1.70 eV, is well under HSE06's, 3.19, but HSE06 can overstate the gaps of such compounds, so either may be the nearer.", "The magnetic cell is twice as large as the crystal's primitive cell. That folds the bands, so the next band can be the same one, brought from another wavevector."], "on_the_method": {"known_error": "We have no test on magnets or on bands as narrow as its electrons' and holes', whose masses depend strongly on the functional and the U, and whose real carriers often hop as small polarons."}}, "run_times": {"this_property": ["r²SCAN+U single point with band energies, 5 runs (10 atoms, 288 k-points, spin-polarised): from 9 s (bands at 50 k-points) to 38 s (bands at 320 k-points) on 16 vCPUs (AMD EPYC), summing to 1.8 min.", "r²SCAN+U single point with band energies (10 atoms, 288 k-points, bands at 1 k-point, spin-polarised): 14 s on 4 vCPUs (AMD EPYC).", "BoltzTraP2, band interpolation and Boltzmann transport (10 atoms, 8 bands, 347 irreducible k-points): 7 s on 4 vCPUs (AMD EPYC).", "Together these used 30 vCPU-minutes."]}}